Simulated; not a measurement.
{"formula": "C13H9CdNO4", "space_group": "C2/c", "property": "electric field gradients and quadrupole couplings", "method": {"name": "r²SCAN+rVV10", "program": "dft", "known_error": "In our tests on 74 crystals, 83 quadrupole couplings of various elements lay typically 10% from the measured ones, and within 25% four times in five, though small ones can be far off."}, "notes": ["The gradients are for atoms at rest. Vzz is the tensor's principal value of largest size. A coupling is the size of eQVzz/h, for the isotope's tabulated quadrupole moment Q (Stone, IAEA, INDC(NDS)-0833, 2021). A site's number counts its element's sites in the structure's order.", "Our tests had no ²H, and no ¹⁴N in a molecule. Where water or a CH₃, NH₃ or NH₄ group turns, a measured coupling is an average, and can be far smaller.", "The remaining notes are on the crystal's structure and ground state.", "The gap in r²SCAN+rVV10 is typically 20 to 30% too narrow, by our tests."], "caution": "Some of these results are doubtful; see the notes after them.", "structure": {"cell": {"a": 16.507, "b": 10.045, "c": 7.726, "beta": 108.61}, "sites": [["N", "4e", 0, 0.2083, 0.25], ["H", "4e", 0, 0.5928, 0.25], ["H", "8f", 0.0896, 0.2171, 0.1151], ["H", "8f", 0.0954, 0.4641, 0.1147], ["H", "8f", 0.189, 0.3706, 0.7092], ["H", "8f", 0.2063, 0.0168, 0.4168], ["Cd", "4e", 0, 0.9804, 0.25], ["C", "4e", 0, 0.4847, 0.25], ["C", "8f", 0.0504, 0.2761, 0.1752], ["C", "8f", 0.0531, 0.4139, 0.1754], ["C", "8f", 0.1239, 0.125, 0.631], ["C", "8f", 0.1911, 0.1882, 0.5679], ["C", "8f", 0.2159, 0.3193, 0.6169], ["C", "8f", 0.2259, 0.1188, 0.4519], ["O", "8f", 0.0943, 0.012, 0.565], ["O", "8f", 0.0973, 0.1841, 0.746]], "relaxed_in": "r²SCAN+rVV10", "starting_structure": "a measured one from the Crystallography Open Database"}, "values": {"sites": {"N": {"Vzz_1e21_V_per_m2": -6.84, "asymmetry": 0.17, "Vzz_axis": "along b", "isotope": "14N", "quadrupole_coupling_size_MHz": 3.38, "highest_NQR_line_MHz": 2.68}, "H1": {"Vzz_1e21_V_per_m2": 2.74, "asymmetry": 0.03, "isotope": "2H", "quadrupole_coupling_size_MHz": 0.189, "highest_NQR_line_MHz": 0.143}, "H2": {"Vzz_1e21_V_per_m2": 2.73, "asymmetry": 0.07, "isotope": "2H", "quadrupole_coupling_size_MHz": 0.188, "highest_NQR_line_MHz": 0.145}, "H3": {"Vzz_1e21_V_per_m2": 2.9, "asymmetry": 0.05, "isotope": "2H", "quadrupole_coupling_size_MHz": 0.201, "highest_NQR_line_MHz": 0.153}, "H4": {"Vzz_1e21_V_per_m2": 2.88, "asymmetry": 0.03, "isotope": "2H", "quadrupole_coupling_size_MHz": 0.199, "highest_NQR_line_MHz": 0.151}, "H5": {"Vzz_1e21_V_per_m2": 2.87, "asymmetry": 0.04, "isotope": "2H", "quadrupole_coupling_size_MHz": 0.198, "highest_NQR_line_MHz": 0.151}, "Cd": {"Vzz_1e21_V_per_m2": 9.62, "asymmetry": 0.74}, "C1": {"Vzz_1e21_V_per_m2": 4.07, "asymmetry": 0.01}, "C2": {"Vzz_1e21_V_per_m2": 3.2, "asymmetry": 0.84}, "C3": {"Vzz_1e21_V_per_m2": 2.95, "asymmetry": 0.09}, "C4": {"Vzz_1e21_V_per_m2": 3.76, "asymmetry": 0.36}, "C5": {"Vzz_1e21_V_per_m2": 2.65, "asymmetry": 0.47}, "C6": {"Vzz_1e21_V_per_m2": 3.3, "asymmetry": 0.08}, "C7": {"Vzz_1e21_V_per_m2": 3.34, "asymmetry": 0.08}, "O1": {"Vzz_1e21_V_per_m2": -11.4, "asymmetry": 0.78, "isotope": "17O", "quadrupole_coupling_size_MHz": 7.06, "highest_NQR_line_MHz": 1.94}, "O2": {"Vzz_1e21_V_per_m2": -11.0, "asymmetry": 0.6, "isotope": "17O", "quadrupole_coupling_size_MHz": 6.82, "highest_NQR_line_MHz": 1.93}}}, "ground_state": {"method": "r²SCAN+rVV10", "program": "dft", "energy_above_hull_meV_per_atom": 181, "magnetic_order": "none"}, "notes_on_the_results": {"notes": ["By Löwdin's projections, N's p orbital along the axis of Vzz holds 1.59 electrons, and the two across it 1.20 each on average. These counts move charge from anions to cations, so they compare only between sites with like neighbours, and to about 0.03 electron. In our tests such counts followed large changes of a gradient, but not always those of about 10%.", "Where the asymmetry is near 1, Vzz's sign and axis say little.", "The remaining notes are on the crystal's structure and ground state.", "Its volume ends 6% smaller than in the measured structure from which it began."]}, "run_times": {"this_property": ["r²SCAN+rVV10 single point with electric field gradients (56 atoms, 72 k-points): 21 s on 16 vCPUs (AMD EPYC).", "r²SCAN+rVV10 single point (56 atoms, 72 k-points): 27 s on 16 vCPUs (AMD EPYC).", "Together these used 13 vCPU-minutes."]}}